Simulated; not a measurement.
{"formula": "Ca2NiPaO6", "space_group": "C2/m", "property": "electric field gradients and quadrupole couplings", "method": {"name": "r²SCAN+U (U = 2.4 eV on Ni)", "program": "our DFT code", "known_error": "In our tests on 74 crystals, none a known magnet or with a U, 83 quadrupole couplings lay typically 10% from the measured ones, but small ones can be far off, and in four salts with nearly degenerate d orbitals Fe's Mössbauer splittings were mostly 1.6 to 3 times too large."}, "notes": ["The gradients are for atoms at rest. Vzz is the tensor's principal value of largest size. A coupling is the size of eQVzz/h, for the isotope's tabulated quadrupole moment Q (Stone, IAEA, INDC(NDS)-0833, 2021). A site's number counts its element's sites in the structure's order.", "Spin–orbit coupling is left out, which can move the gradients at and beside Pa. In our tests it moved some heavy elements' by next to nothing, and Bi's in Bi₂Se₃ by over half.", "The gradient at Ni is less sure than the known error says. In our repeats of gradients over 0.3 × 10²¹ V/m² that passed our other checks, our DFT code's and VASP's sizes differed by over a quarter at 17 of 48 sites of Ni and 12 of 44 of Ir, against 4% of all others.", "The gradients are those of the magnetic state, whose order, uneven filling of the orbitals or slight distortion can give a site a gradient or an asymmetry that the structure's symmetry forbids. Where it makes a site's atoms differ, the largest is given. An NQR line leaves out the hyperfine field of that order, which would split it.", "The remaining notes are on the crystal's structure and ground state.", "Few compounds of Pa have been made, so a missing competing phase is likelier than usual.", "In our tests on oxides, the gap in r²SCAN with a U missed measured ones by 0.5 eV on average, and was about as often too wide as too narrow.", "r²SCAN+U can choose the wrong magnetic order, or give one to a crystal that really has none."], "caution": "Some of these results are doubtful; see the notes after them.", "values": {"sites": {"Ca": {"Vzz_1e21_V_per_m2": -1.97, "asymmetry": 0.51, "isotope": "43Ca", "quadrupole_coupling_size_MHz": 1.94, "highest_NQR_line_MHz": 0.405}, "Ni": {"Vzz_1e21_V_per_m2": -0.22, "asymmetry": 0.54, "isotope": "61Ni", "quadrupole_coupling_size_MHz": 0.857, "highest_NQR_line_MHz": 0.449}, "Pa": {"Vzz_1e21_V_per_m2": null}, "O1": {"Vzz_1e21_V_per_m2": -1.65, "asymmetry": 0.98, "isotope": "17O", "quadrupole_coupling_size_MHz": 1.02, "highest_NQR_line_MHz": 0.272}, "O2": {"Vzz_1e21_V_per_m2": 7.37, "asymmetry": 0.16, "Vzz_axis": "towards a neighbouring Ni", "isotope": "17O", "quadrupole_coupling_size_MHz": 4.56, "highest_NQR_line_MHz": 1.36}}}, "structure": {"cell": {"a": 9.652, "b": 5.552, "c": 5.603, "beta": 121.07}, "sites": [["Ca", "4i", 0.2591, 0, 0.7923], ["Ni", "2a", 0, 0, 0], ["Pa", "2d", 0, 0.5, 0.5], ["O", "4i", 0.255, 0, 0.3708], ["O", "8j", 0.0631, 0.2367, 0.8326]], "relaxed_in": "r²SCAN+U (U = 2.4 eV on Ni)", "starting_structure": "a calculated one from the Alexandria database"}, "ground_state": {"method": "r²SCAN+U", "program": "our DFT code", "energy_above_hull_meV_per_atom": 118, "magnetic_order": "antiferromagnetic"}, "notes_on_the_results": {"notes": ["In 10²¹ V/m², Vzz comes out as +18.1 (asymmetry 0.47) at Pa. That isn't given as a value, since the f shell may be partly filled, and this calculation can't be relied on for which of its orbitals are filled.", "By Löwdin's projections, O1's p orbital along the axis of Vzz holds 1.63 electrons, and the two across it 1.63 each on average; O2's p orbital along the axis of Vzz holds 1.53 electrons, and the two across it 1.71 each on average. These counts move charge from anions to cations, so they compare only between sites with like neighbours, and to about 0.03 electron. In our tests an imbalance of under 0.2 electron followed the gradient poorly.", "Where the asymmetry is near 1, Vzz's sign and axis say little.", "The remaining notes are on the crystal's structure and ground state.", "The electrons with a U may settle in several states, and this is the lowest that a search found in this cell."]}, "run_times": {"this_property": ["Our DFT code, r²SCAN+U single point with electric field gradients (20 atoms, 192 k-points, spin-polarised): 50 s on 16 vCPUs (Intel Xeon).", "Our DFT code, r²SCAN+U single point (20 atoms, 192 k-points, spin-polarised): 58 s on 16 vCPUs (Intel Xeon).", "Together these used 29 vCPU-minutes."]}}